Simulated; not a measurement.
{"formula": "Rh2IrPd", "space_group": "R-3m", "property": "orbital make-up of the electronic states", "method": {"name": "r²SCAN, with Löwdin's projections of the states", "program": "our DFT code", "known_error": "In our tests on 61 crystals, our DFT code and VASP agreed within 0.05 eV on a centre and 1 point on a share nine times in ten, but another choice of orbitals often changes a share by 10 to 60% of itself, and typically moves a centre by 0.1 eV, or by 0.3 for an early metal's d and 0.7 for a metal's p."}, "notes": ["Our DFT code projects the states on free atoms' orbitals, made orthogonal by Löwdin's method, and our own script averages over energy, so counts and shares are approximate.", "A shell's centre is the mean energy of the middle 80% of its filled states, over all its element's atoms, and its marks are the means around their 10% and 90% points. Its count includes its share of the bonds, so a formally empty shell has one too.", "Energies are from the Fermi level, and states are counted down to −12 eV. A shell may have gaps between its marks, so its centre is a mean and needn't be a level. Weight in a distant band can pull a mark far out, and the centre too.", "Densities of states are of both spins, and are converged to about 5%, except beside narrow peaks and in dips. Those at the Fermi level are averaged over about 0.1 eV, so beside a steep edge they take in its tail.", "The rest of the states lies in shells that aren't named, such as most elements' outer s, or in no orbital, as between the atoms. Most metals' empty p shells aren't projected on, so their neighbours' counts and shares take in part of that weight.", "These states are calculated without spin–orbit coupling, which would split Ir 5d."], "structure": {"cell": {"a": 2.714, "c": 26.573}, "sites": [["Rh", "6c", 0, 0, 0.252], ["Ir", "3a", 0, 0, 0], ["Pd", "3b", 0, 0, 0.5]], "relaxed_in": "r²SCAN", "starting_structure": "a calculated one from the Alexandria database"}, "values": {"filled_shells": {"Rh 4d": {"electrons_per_atom": 8.2, "centre_eV": -3.02, "lower_mark_eV": -5.6, "upper_mark_eV": -0.7}, "Ir 5d": {"electrons_per_atom": 7.8, "centre_eV": -4.01, "lower_mark_eV": -6.6, "upper_mark_eV": -1.0}, "Pd 4d": {"electrons_per_atom": 9.2, "centre_eV": -3.06, "lower_mark_eV": -5.2, "upper_mark_eV": -0.8}}, "states_at_the_fermi_level_per_eV_per_atom": 1.22, "mean_states_per_eV_per_atom_in_ranges_from_the_fermi_level": {"−1.5 to 0 eV": 1.23, "−0.3 to 0 eV": 1.05, "0 to 0.3 eV": 1.53, "0 to 1.5 eV": 0.93}, "shares_at_the_fermi_level_percent": {"Rh 4d": 53, "Ir 5d": 22, "Pd 4d": 19, "the rest": 6}, "states_at_the_fermi_level_per_eV_per_atom_of_its_element": {"Rh 4d": 1.29, "Ir 5d": 1.08, "Pd 4d": 0.94}}, "ground_state": {"method": "r²SCAN", "program": "our DFT code", "energy_above_hull_meV_per_atom": 39, "magnetic_order": "none"}, "notes_on_the_results": {"notes": ["Within 1.5 eV of the Fermi level the density of states, per eV and atom and averaged over about 0.1 eV, is highest (1.59) at +0.15 eV. Within 1.5 eV of the Fermi level it is lowest (0.24) at the upper end of that range."]}, "run_times": {"this_property": ["Our DFT code, r²SCAN single point with density of states (4 atoms, 15×15×15 k-mesh, 28×28×28 k-mesh for the density of states): 24 s on 16 vCPUs (AMD EPYC)."]}}